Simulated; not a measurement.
{"film": "Ru", "face": "Ru(0001)", "precursor": "Ru(CO)5", "co_reactants": ["(CH3)3CNH2"], "about": "A calculated cycle of thermal atomic layer deposition (ALD), in growth on one face of the film itself, so it says nothing of nucleation on another material. Its values are calculated, and use a measurement only where they say so. The precursor and the process may never have been tried, and volatility wasn't calculated. * marks an adsorbed species, (g) a gas and (s) a solid. Formulas show which atoms are joined, and no multiple bonds.", "caveat": "In rev-vdW-DF2's tests of this slab with Cl, CO and an adatom, a finer k-mesh than the energies' moved an energy of adsorption by up to 0.01 eV (0.5%), a wider cell (where the site was the same) by 0.01 eV (0.6%), and more held layers by 0.07 eV (3.3%), where the percentages are of those energies' mean size.", "series": ["Thermal ALD on Ru(0001) with (CH3)3CNH2, in which the metal's precursor changes", "Thermal ALD on Ru(0001) from Ru(CO)5, in which the co-reactant changes", "Thermal ALD from Ru(CO)5 and (CH3)3CNH2, in which the film or its face changes"], "conditions": "Ru(CO)5 at 10 Pa for 2 s, then (CH3)3CNH2 at 100 Pa for 10 s, each followed by 5 s in vacuum.", "method": {"slab": "The slab was cut from the crystal at rev-vdW-DF2's lattice (a = 2.711, c = 4.276 Å), and is 6.4 Å thick, with its lowest 50% of atoms held.", "dft": "Plane-wave PAW DFT in our DFT code. Each adsorbed fragment and each step was calculated alone on a slab about 11 to 14 Å wide. Learned potentials proposed poses and paths, and rev-vdW-DF2 gave the structures and the adsorbates' harmonic vibrations. r²SCAN+rVV10, optB88-vdW and RPBE are single points on those. optB88-vdW is close kin to rev-vdW-DF2, so their agreement shows little. RPBE has no dispersion, and can leave a molecule unbound on those structures, which acts as a false barrier to its landing, so its kinetics means little for bulky precursors.", "network": "The steps were listed by rule: the loss of each ligand, the scissions of small fragments, chosen transfers of H and of ligands, and the ways to volatile products. A step outside that list may be faster. A metal complex or silane that any of our cycles doses is taken only in the pose in which it lands, even where a step makes it on the face. Some have a form that is lower by 0.2 to about 2 eV, so such a step can be far too slow. A larger ligand breaks down only by the one or two routes that a rough search with the learned potential PET-MAD found easiest, and takes H in one order. That choice matters: for one Ru precursor, adding other cycles' carbon fragments cut the growth 7 to 600 times, and the precursor's own deposition thousands of times.", "rates": "Harmonic transition-state theory, on the adsorbates' own modes less a saddle's lowest, with those under 50 cm⁻¹ raised to that, and ideal gases with their full entropy. There's no tunnelling, and equivalent paths count once. Diffusion and a molecule's landing in its adsorbed state are assumed to have no barrier. An atom joins or leaves a solid, with no barrier, as a bare adatom. On a flat face a lone one usually lies well above the solid, so the last ligand may leave more easily at a real step or island. A metal atom can also do so with one of the face's O, as at a kink, and in a further run with one halogen. Either can give etching, which may or may not be real. Where DFT's layers of a compound film's own elements, or of Al or Zn, gather into islands, atoms also pass straight between those and the solids, which can speed etching as well as growth, though a step's values are a lone adatom's. Other atoms first have to leave theirs.", "simulation": "Our own mean-field rate equations, with 15 sites a nm² and nothing fitted to measurements, ran from the clean face for up to 100 cycles. Residues can go on building up for thousands, so even a growth that isn't marked as still changing may later fall, or stop. By-products never return, one with a metal, Si or B but no C or H leaves no faster than its vapour pressure in that functional allows (where it isn't also a reactant, and the calculated solids and 100 Pa of O2 can make it up; RPBE's is often many powers of ten above the others', and can give false etching), and the face keeps its structure. In a cycle, residues stay on top and block the face, and a solid that their chemical potentials favour is only noted. The precursor was also run by itself, on the steps that all its cycles on this face share, and once more with its metal's carbides, nitrides, oxides and phosphides free to grow and one atomic layer of the film within reach. Any carbon of its own can also become graphite, with no barrier, in a third such run, and in no other. In those three its own O, and its N except on a nitride, are crowded as its other fragments are. No other solid has a surface of its own, so the model can miss the growth of an oxide that ends a real window. The cycles ended sooner only where they repeated exactly, or were very slow to integrate. Any others are marked as still changing if their deposit varied by over 5% plus 0.005 atoms a nm² in the last 30, unless they swing. A swing's mean can depend on the time steps. Bare foreign adatoms that are under 1e-20 a site name no solid, unless the face also holds islands of them, or bare carbon chains.", "crowding": "A fragment's binding weakens as in DFT's layers of it, or of one with the same two or more atoms other than H, and steeply beyond the densest, which a small cell can make too sharp for a large ligand. Any other, and NH3, is raised by the layer's spreading pressure times its van der Waals footprint, and if it's volatile by at most its binding. Any attraction in DFT's layers is left out, unless single atoms gather into islands. A gas with a calculated vapour pressure counts as volatile above 1e-4 Pa, a sharp switch that can itself start or stop the growth. Only this cycle's own layers lend their curves, so another cycle on this face may crowd the same fragment differently. A molecule that may lie on top of the layer takes almost no room, so one that evaporates slowly can pile up past a layer. A metal complex's saddle is raised as its reactants are, and any other by the mean of its two sides. There are no hydrogen bonds between unlike species, so NH3 and H2O are hindered too much. In 5678 of our rev-vdW-DF2 calculations of a fragment or a saddle in a layer of another, made after this rule was chosen, the mean rise was 0.52 eV, and 0.80 eV by this rule, whose mean error was 0.50 eV (77% of the rises' mean size). 40% of those layers were of O, CO, Cl or F, and 75% on pure metals. A full layer can jam, since a step's products need their whole size in it, which can give a false lack of growth. Growth can be very sensitive to those sizes: making one residue 7% smaller cut one cycle's a hundredfold, and giving fragments that differ only in H their own sizes, in place of one, moved some onsets by over 200 K, in several functionals alike. The model also assumes that H crowds only H, that bare metal atoms crowd only each other, that a co-reactant's own O, N, halogen, Si, B, Al or Zn species crowd only each other (but for O beside a halide or oxide precursor), and that all the rest crowd each other. In DFT's layers those groups do crowd each other. The assumption stands in for a real layer's defects and for reactions on top of it, so the groups' amounts can add up to more than a real face holds. One further run has a single group. Where a layer was calculated in two cells, and its lone fragment binds more strongly in the wider one than in the narrower, that gain is left out, as is any smaller repulsion."}, "checks_against_measurements": ["This model missed our pass mark against published processes (70% of each outcome right, and temperatures within 50 K, better than guessing their median and 75% in order). So did an earlier version, whose cases guided its changes. It ran at its own doses, on flat faces, and is fitted to no case, but wasn't built blind to any. Growth counted, self-limited or not, at any temperature that the paper tried, unless one foreign solid stayed favoured. The figures are rev-vdW-DF2's. Its new cases are too few for a pass. Of 6 processes that grew the metal, it grew it in 3, but all of those are just old cases with one more dose. In 6 that grew an oxide or a nitride, it grew no metal, but nothing else either. For 7 precursors, its temperatures of decomposition were a mean 219 K from the published ones (42% of the absolute temperature; +162 K with its sign), or 120 K (23%; +40 K) if their carbon can become graphite, against 85 K for guessing their median. Many of the published ones are only upper bounds, and one is disputed. On the old cases, which are no test of the changes, it grew the metal in 19 of the 24 that did (RPBE in 4, and rev-vdW-DF2 in 2 if every adsorbate crowds every other), and wrongly in 3 of the 11 that didn't. It was off by 78 K (16%; +58 K) in 18 lowest reported temperatures of growth, against 47 K for guessing, and by 267 K (50%; +255 K) in 8 of decomposition, or 126 K (24%; +37 K) with graphite, against 86 K. Temperatures outside 50 to 650 °C count as those ends, and without graphite 9 of the 15 precursors didn't decompose below 650 °C. Most of the processes that grew the metal burn the ligands of Ru, Rh or Ir, and none confirms the model's growth from a chloride, or of a silicide or an aluminide.", "Against the tabulated enthalpies of 26 whole reactions of 12 precursors (halides, carbonyls and RuO₄), for each molecule of precursor, the mean absolute error was 1.57 eV (47% of the mean size) in rev-vdW-DF2, 1.59 (47%) in r²SCAN+rVV10, 1.94 (57%) in optB88-vdW and 1.76 (52%) in RPBE. Every one was too far uphill in every method, so the methods' spread doesn't show this error. VASP repeated three of them in all but RPBE, and was a further 0.05 to 0.36 eV uphill (2% to 13% of the error). In rev-vdW-DF2, 93 differences between them of over 0.3 eV (5.1 on average) were 15% off, and 95% had the right sign. So rev-vdW-DF2 missed our pass mark (0.5 eV and 15%). For 3 that burn two precursors' ligands, the mean absolute error was 5.53 eV (8.9% of the mean size) in rev-vdW-DF2, 4.46 (7.1%) in r²SCAN+rVV10, 5.67 (9.1%) in optB88-vdW and 4.88 (7.8%) in RPBE. So rev-vdW-DF2 missed our pass mark (the same).", "Against 15 barriers of small molecules on Ru, Rh, Ir and NiAl, derived from measurements (three are those of functionals that match molecular beams, one of them RPBE), the mean absolute error was 0.41 eV (46% of the mean size) in rev-vdW-DF2, 0.50 (55%) in r²SCAN+rVV10, 0.35 (39%) in optB88-vdW and 0.16 (18%) in RPBE. On average rev-vdW-DF2 put the 7 from the gas 0.56 eV (77%) too low, the 5 splittings on the surface 0.29 eV (31%) too low and the 3 recombinations 0.28 eV (22%) too high. In rev-vdW-DF2, 29 differences between them of over 0.2 eV (0.87 on average) were 58% off, and 86% had the right sign. So rev-vdW-DF2 missed our pass mark (0.2 eV and 25%, with differences under 50% off and 85% right in sign). RPBE met it. Trends between faces are barely tested. No measured case had a halogen, a precursor or a large ligand, or was on Mo or a silicide.", "Against 9 binding energies of H, O and small molecules on Ru, Rh and Ir, derived from measurements, the mean absolute error was 0.33 eV (29% of the mean size) in rev-vdW-DF2, 0.49 (43%) in r²SCAN+rVV10, 0.33 (29%) in optB88-vdW and 0.29 (25%) in RPBE. In rev-vdW-DF2, all of them were too strong. RPBE's error is mostly that of NH₃ and two alkanes, which it binds too weakly or not at all. In rev-vdW-DF2, 7 differences between them of over 0.2 eV (0.61 on average) were 25% off, and 100% had the right sign. So rev-vdW-DF2 missed our pass mark (0.2 eV and 25%, with differences under 50% off and 85% right in sign). Trends between faces are barely tested. No measured case had a halogen, a precursor or a large ligand, or was on Mo or a compound."], "this_network": {"fragments": 77, "steps": {"with a saddle": 123, "with no saddle on their lowest proposed path": 2, "with an estimated top": 1}, "layers": 16}, "how_steps_are_given": "Each functional's list is the reaction energy and the barrier (electronic, in eV), and log10 of the rate constant per second at 200, 300 and 400 °C. All are for the bare face, and count from reactants that lie apart, so crowding changes them. A rate is the constant times each reactant's coverage, and a landing's is for one site at its dose's pressure. The bonds and the prefactor are rev-vdW-DF2's, and the prefactor goes with the electronic barrier at 300 °C. The lists of fastest steps rank only scissions, chosen transfers and desorption, and not additions or most other reverse steps, which may be faster.", "cycle": {"simulation": "rev-vdW-DF2's at 75 °C", "outcome": "unlimited growth", "its last cycle's balance for each Ru atom, to two figures, without traces but with side reactions, which an endless supply of gas can make huge": "Ru(CO)5(g) → Ru(s) + 5 CO(g)", "route": "One closed route along that cycle's net flows, for one unit of Ru. Others run beside it, so its net reaction needn't be the balance. On balance this route takes up no (CH3)3CNH2.", "net": {"reaction": "Ru(CO)5(g) → Ru(s) + 5 CO(g)", "electronic energy, and free energy at 200, 300 and 400 °C with each gas at 1 bar, in eV": {"rev-vdW-DF2": [3.42, 0.5, -0.06, -0.6], "r²SCAN+rVV10": [3.63, 0.71, 0.15, -0.39], "optB88-vdW": [3.33, 0.4, -0.15, -0.7], "RPBE": [3.18, 0.25, -0.3, -0.85]}, "agreement": "The functionals disagree on the sign at 300 °C, where they differ by up to 0.45 eV, or 273% of its mean size.", "by_other_methods": {"about": "Enthalpy at 298 K, partly from measurement. The gases and the solid's free atoms are in each method, in Gaussians, with rev-vdW-DF2's vibrations. The atoms condense by their elements' measured enthalpies of sublimation (CRC Handbook, 2000), and a compound forms from its elements in rev-vdW-DF2. It has no spin–orbit coupling, whose lowering of a heavy atom would put deposition further downhill. No rate or simulation uses it. Against the tabulated enthalpies of 12 reductions of gaseous halides and oxides by H₂, the mean absolute error was 0.46 eV (20% of the mean size) in ωB97M-V, 0.55 (23%) in ωB97M(2) and 0.35 (15%) in CCSD(T). So ωB97M-V missed our pass mark (0.5 eV and 15%). On the 26 reactions by which the slabs' methods were checked, the mean absolute error was 0.72 eV (21% of the mean size) in ωB97M-V, 0.85 (25%) in ωB97M(2) and 0.32 (9.4%) in CCSD(T). On the 3 that burn ligands, the mean absolute error was 1.68 eV (2.7% of the mean size) in ωB97M-V, 1.68 (2.7%) in ωB97M(2) and 0.32 (2.1%) in CCSD(T) (on the 1 that gave a value). No scored case had Rh or Ir.", "enthalpy_at_25_°C_eV": {"CCSD(T)": 1.84, "ωB97M-V": 1.41, "ωB97M(2)": 2.31}}}, "doses": [{"dose": "Ru(CO)5", "sum": "Ru(CO)5(g) → Ru(s) + 5 CO(g)", "steps": [{"step": "Ru(CO)5(g) → Ru(CO)5*", "rev-vdW-DF2": [-4.55, 0.0, 3.7, 3.7, 3.6], "r²SCAN+rVV10": [-5.32, 0.0, 3.7, 3.7, 3.6], "optB88-vdW": [-4.32, 0.0, 3.7, 3.7, 3.6], "RPBE": [-2.15, 0.0, 3.7, 3.7, 3.6]}, {"step": "Ru(CO)5* → Ru(CO)4* + CO*, with no saddle by assumption", "note": "Many starts of Ru(CO)5* fell apart as they relaxed on the learned potential PET-MAD, so the simulation lets it split and rejoin with no saddle, beside any path that has one. DFT didn't test that.", "reaction_energy_eV": {"rev-vdW-DF2": -0.22, "r²SCAN+rVV10": -0.18, "optB88-vdW": -0.19, "RPBE": -0.45}}, {"step": "Ru(CO)4* → Ru(CO)3* + CO*", "rev-vdW-DF2": [-0.49, 0.24, 11.0, 11.5, 11.9], "r²SCAN+rVV10": [-0.46, 0.36, 9.8, 10.5, 11.0], "optB88-vdW": [-0.59, 0.1, 12.5, 12.8, 12.9], "RPBE": [-0.72, 0.0, 13.0, 13.1, 13.1], "bonds_at_the_saddle": "Ru–O 2.75 Å", "log10_prefactor": 13.6}, {"step": "Ru(CO)3* → Ru(CO)2* + CO*", "note": "Its top isn't a converged saddle, but is held where a learned potential's was.", "rev-vdW-DF2": [-0.11, 0.21, 11.0, 11.3, 11.6], "r²SCAN+rVV10": [-0.18, 0.24, 10.7, 11.1, 11.4], "optB88-vdW": [-0.08, 0.23, 10.8, 11.2, 11.5], "RPBE": [-0.05, 0.26, 10.4, 10.9, 11.2], "log10_prefactor": 13.2}, {"step": "Ru(CO)2* → Ru(CO)* + CO*", "rev-vdW-DF2": [0.18, 0.41, 9.1, 9.9, 10.5], "r²SCAN+rVV10": [0.25, 0.51, 8.0, 9.0, 9.7], "optB88-vdW": [0.07, 0.33, 10.0, 10.6, 11.1], "RPBE": [-0.23, 0.13, 12.1, 12.4, 12.6], "bonds_at_the_saddle": "Ru–O 3.27 Å", "log10_prefactor": 13.5}, {"step": "Ru(CO)* → Ru* + CO*", "rev-vdW-DF2": [-0.19, 0.27, 10.0, 10.5, 10.9], "r²SCAN+rVV10": [-0.21, 0.27, 9.9, 10.5, 10.8], "optB88-vdW": [-0.22, 0.26, 10.1, 10.5, 10.9], "RPBE": [-0.22, 0.31, 9.6, 10.2, 10.6], "bonds_at_the_saddle": "Ru–C 2.84 Å", "log10_prefactor": 12.9}, {"step": "CO* → CO(g)", "times": "5", "rev-vdW-DF2": [2.03, 2.03, -5.3, -1.7, 0.8], "r²SCAN+rVV10": [2.22, 2.22, -7.3, -3.4, -0.6], "optB88-vdW": [1.99, 1.99, -4.8, -1.3, 1.1], "RPBE": [1.65, 1.65, -1.2, 1.7, 3.7], "log10_prefactor": 16.2}, {"step": "Ru* → Ru(s)", "reaction_energy_eV": {"rev-vdW-DF2": -1.34, "r²SCAN+rVV10": -1.37, "optB88-vdW": -1.26, "RPBE": -1.24}}]}]}, "competing_reactions": {"fastest_steps_of_each_reactant_and_ligand": {"Ru(CO)5*": [{"step": "Ru(CO)5* → Ru(CO)4* + CO*", "rev-vdW-DF2": [-0.22, 0.04, 12.5, 12.6, 12.6], "r²SCAN+rVV10": [-0.18, 0.08, 12.0, 12.2, 12.3], "optB88-vdW": [-0.19, 0.01, 12.8, 12.8, 12.8], "RPBE": [-0.45, 0.0, 13.0, 13.1, 13.1], "bonds_at_the_saddle": "Ru–O 2.89 Å", "log10_prefactor": 12.9}, {"step": "Ru(CO)5* → Ru(CO)5(g)", "rev-vdW-DF2": [4.55, 4.55, -28.8, -20.4, -14.5], "r²SCAN+rVV10": [5.32, 5.32, -37.0, -27.1, -20.2], "optB88-vdW": [4.32, 4.32, -26.4, -18.4, -12.8], "RPBE": [2.15, 2.15, -3.3, 0.7, 3.5], "log10_prefactor": 19.6}], "(CH3)3CNH2*": [{"step": "(CH3)3CNH2* → CH3C(CH2)(CH3)NH2* + H*", "rev-vdW-DF2": [-0.31, 0.57, 7.8, 8.6, 9.2], "r²SCAN+rVV10": [-0.42, 0.56, 7.9, 8.7, 9.3], "optB88-vdW": [-0.15, 0.69, 6.5, 7.5, 8.3], "RPBE": [0.06, 0.85, 4.8, 6.2, 7.1], "bonds_at_the_saddle": "C–H 1.55 Å", "log10_prefactor": 13.6}, {"step": "(CH3)3CNH2* → (CH3)3CNH2(g)", "rev-vdW-DF2": [1.44, 1.44, 2.4, 4.9, 6.7], "r²SCAN+rVV10": [1.65, 1.65, 0.2, 3.1, 5.1], "optB88-vdW": [1.48, 1.48, 1.9, 4.5, 6.3], "RPBE": [0.3, 0.3, 13.0, 13.1, 13.1], "log10_prefactor": 17.6}], "CO*": [{"step": "CO* → CO(g)", "values": "as above"}, {"step": "CO* → C* + O*", "rev-vdW-DF2": [-0.25, 2.03, -8.7, -5.1, -2.5], "r²SCAN+rVV10": [-0.44, 2.07, -9.1, -5.4, -2.8], "optB88-vdW": [-0.18, 2.13, -9.8, -5.9, -3.2], "RPBE": [0.21, 2.42, -12.9, -8.5, -5.4], "bonds_at_the_saddle": "C–O 1.77 Å", "log10_prefactor": 12.8}]}, "the_precursor_alone": {"about": "One dose and purge of the precursor on the clean face at 400 °C, in rev-vdW-DF2's simulation.", "gases_given_off_less_taken_up_per_nm2": {"CO(g)": 650000, "Ru(CO)5(g)": -130000}, "left_on_each_nm2": {}, "one_of_its_routes": "Ru(CO)5(g) → Ru(s) + 5 CO(g)", "steps": [{"step": "Ru(CO)5(g) → Ru(CO)5*", "values": "as above"}, {"step": "Ru(CO)5* → Ru(CO)4* + CO*, with no saddle by assumption", "values": "as above"}, {"step": "Ru(CO)4* → Ru(CO)3* + CO*", "values": "as above"}, {"step": "Ru(CO)3* → Ru(CO)2* + CO*", "values": "as above"}, {"step": "Ru(CO)2* → Ru(CO)* + CO*", "values": "as above"}, {"step": "Ru(CO)* → Ru* + CO*", "values": "as above"}, {"step": "CO* → CO(g)", "times": "5", "values": "as above"}, {"step": "Ru* → Ru(s)", "values": "as above"}]}, "by_thermodynamics": {"about": "Each reactant's most favourable overall reaction by itself or with the film, whatever its rate, among the calculated solids and this network's gases, by rev-vdW-DF2's free energy at 300 °C.", "Ru(CO)5": {"reaction": "Ru(CO)5(g) → Ru(s) + 5/2 C(s) + 5/2 CO2(g)", "electronic energy, and free energy at 200, 300 and 400 °C with each gas at 1 bar, in eV": {"rev-vdW-DF2": [-2.92, -3.33, -3.42, -3.5], "r²SCAN+rVV10": [-3.01, -3.42, -3.51, -3.6], "optB88-vdW": [-2.74, -3.15, -3.24, -3.33], "RPBE": [-2.17, -2.57, -2.67, -2.75]}, "agreement": "The functionals agree on the sign at 300 °C, where they differ by up to 0.84 eV, or 26% of its mean size."}, "(CH3)3CNH2": {"reaction": "(CH3)3CNH2(g) → 5/4 C(s) + 1/2 N2(g) + 11/4 CH4(g)", "electronic energy, and free energy at 200, 300 and 400 °C with each gas at 1 bar, in eV": {"rev-vdW-DF2": [-0.53, -2.19, -2.48, -2.77], "r²SCAN+rVV10": [-0.49, -2.15, -2.44, -2.73], "optB88-vdW": [-0.62, -2.29, -2.58, -2.87], "RPBE": [-0.92, -2.58, -2.88, -3.17]}, "agreement": "The functionals agree on the sign at 300 °C, where they differ by up to 0.44 eV, or 17% of its mean size."}}, "decomposition_in_the_gas": {"method": "Single points in Gaussian bases in our DFT code, on PBE0-D3(BJ) structures, for the single steps that a search with the learned potential OrbMol-v2 found likeliest. Saddles have transition-state theory's rates, and bonds that break without one a ceiling, from rejoining at every collision. The rates are for 10 Pa of the vapour in 100 Pa of N2, and are forward ones alone, so less is lost where the products rejoin. Surfaces, chains and routes of several steps aren't counted, and can be far faster. Against 5 measured rates of silanes' and aluminium alkyls' eliminations at high pressure, the rates were off by a mean factor of 18.1 in ωB97M-V, 19.8 in PBE0-D3(BJ) and 86.0 in r²SCAN-D4. As free-energy barriers, in ωB97M-V, 8 differences between them of over 0.2 eV (0.68 on average) were 29% off, and 100% had the right sign. So ωB97M-V missed our pass mark (tenfold, with differences under 50% off and 85% right in sign). No transition metal's rate was checked, nor the slowing at low pressure. These rates aren't in the simulation.", "Ru(CO)5": {"fastest_at_400_°C": "Ru(CO)5 → Ru(CO)4 + CO", "log10 of a ceiling on the calculated channels' forward rate per second at 200, 300 and 400 °C": {"ωB97M-V": [3.6, 5.0, 5.8], "PBE0-D3(BJ)": [2.6, 4.4, 5.4], "r²SCAN-D4": [2.2, 4.2, 5.2], "ωB97M(2)": [2.8, 4.5, 5.4], "CCSD(T)": [3.7, 5.1, 5.8]}}, "(CH3)3CNH2": {"fastest_at_400_°C": "(CH3)3CNH2 → CH3C(CH3)NH2 + CH3", "log10 of a ceiling on the calculated channels' forward rate per second at 200, 300 and 400 °C": {"ωB97M-V": [-17.9, -11.6, -7.0], "PBE0-D3(BJ)": [-16.1, -9.9, -5.6], "r²SCAN-D4": [-13.8, -7.9, -3.9], "ωB97M(2)": [-18.6, -12.3, -7.6], "CCSD(T)": [-18.3, -11.8, -7.1]}}}}, "simulated_growth": {"about": "Simulated every 25 °C. Growth is the metal's atoms a nm² in the last cycle, and counts from 0.15. It's unlimited, as in chemical vapour deposition, if it's over 30 or if a dose of the precursor by itself still deposits over a quarter as much after 200 to 1,900 s of it, on the shared steps, which lack any traps or routes that this cycle's add. That deposit may then still be changing, by tenfold or more. What one reactant deposits otherwise is named at about that share, and etching is a net loss of the metal. Such rates assume an endless supply of gas. Self-limited growth needn't be saturated, since the cycle may clear the residues that stop a reactant by itself. A window is where growth is self-limited, the metal's share of the deposit is within 9 at.% of the film's, the precursor doesn't go on depositing with its residues, and no foreign solid is named. One is named only if it's favoured at the end of every dose (in unlimited growth, of the precursor's), among the elements and the incomplete set of compounds, nearly all binary, that were calculated. The face also has to hold over one atom a nm² of each of its foreign elements, even if only in whole ligands, so a solid may be favoured within a window too. Of several, the one that gains most for each of its atoms is named, though another may be more stable. Where the cycles swing, and no solid passes that test in all of them, one that passes it in over half of them is named. All four functionals put every checked deposition from a halide, a carbonyl or RuO4 too far uphill, by about half of its enthalpy's mean size, so a lack of growth, or etching, may be false even where they agree.", "doubt": "The precursor's carbon has no sink in the model's main runs, so any that stays shuts the face, and limits the growth by assumption. A lack of deposition by the precursor alone, or a window's upper end, is therefore no sign that it's stable. In the other limit, if its carbon can also become graphite with no barrier, which may be too easy, the precursor alone first goes on depositing at 75 °C in rev-vdW-DF2. Only bare C atoms and chains become graphite, so any other fragments can jam the face, and delay that by over 100 K. At 200 to 225 °C in optB88-vdW the cycles don't settle, but swing, and their mean is given. Such swings need the model's uniform layer, and may not be real.", "rev-vdW-DF2": {"outcomes": {"50 °C": "no growth of Ru", "75 °C": "unlimited growth", "100 to 650 °C": "unlimited growth, with solid C favoured"}, "°C": [100, 150, 200, 250, 300, 350, 400], "Ru in a cycle": [2.5, 15, 98, 58, 660, 2000, 5600], "Ru from the precursor alone, with no sink for its carbon": [3.2, 57, 1500, 20000, 130000, 140000, 130000], "Ru from the precursor alone, if its residues can form solids, and its carbon graphite, with no barrier": [3.2, 57, 1500, 20000, 130000, 140000, 130000], "still_changing_in_the_last_cycle": "100 to 125 °C", "C left in broken ligands by its first dose": [0, 0, 0, 0, 0, 0, 0], "at_50_°C_where_the_cycles_give_no_growth": {"left_on_each_nm2": {"Ru(CO)5*": 2.6, "CO*": 1.4, "Ru(CO)4*": 0.085}, "most_limiting_step": "CO* → CO(g), in the dose and purge of Ru(CO)5. Its barrier on the bare face is 2.03 eV. Made ten times faster both ways, it raises the growth a few cycles later from 0.097 to 0.29, the most of 4 tried that pile up no residue. Over the last 20 of 200 more cycles the mean growth is 0.29 with that haste, and 0.097 without."}}, "r²SCAN+rVV10": {"outcomes": {"50 to 75 °C": "no growth of Ru", "100 °C": "unlimited growth", "125 to 650 °C": "unlimited growth, with solid C favoured"}, "°C": [100, 150, 200, 250, 300, 350, 400], "Ru in a cycle": [0.16, 1.0, 5.8, 65, 940, 6800, 3200], "Ru from the precursor alone, with no sink for its carbon": [0.066, 5.2, 100, 2000, 22000, 130000, 130000], "Ru from the precursor alone, if its residues can form solids, and its carbon graphite, with no barrier": [0.066, 5.2, 100, 2000, 22000, 130000, 130000], "still_changing_in_the_last_cycle": "150 and 200 to 225 °C", "C left in broken ligands by its first dose": [0, 0, 0, 0, 0, 0, 0.009], "at_75_°C_where_the_cycles_give_no_growth": {"left_on_each_nm2": {"Ru(CO)5*": 3.2, "CO*": 0.065}, "most_limiting_step": "CO* → CO(g), in the dose and purge of Ru(CO)5. Its barrier on the bare face is 2.22 eV. Made ten times faster both ways, it raises the growth a few cycles later from 0.017 to 0.047, the most of 5 tried that pile up no residue. Over the last 20 of 200 more cycles the mean growth is 0.047 with that haste, and 0.017 without."}}, "optB88-vdW": {"outcomes": {"50 °C": "unlimited growth", "75 to 650 °C": "unlimited growth, with solid C favoured"}, "°C": [100, 150, 200, 250, 300, 350, 400], "Ru in a cycle": [3.5, 40, 330, 870, 30000, 4600, 10000], "Ru from the precursor alone, with no sink for its carbon": [5.5, 210, 4700, 50000, 140000, 140000, 130000], "Ru from the precursor alone, if its residues can form solids, and its carbon graphite, with no barrier": [5.5, 210, 4700, 50000, 140000, 140000, 130000], "still_changing_in_the_last_cycle": "100 to 125 and 175 °C", "where_the_layer_swings_from_cycle_to_cycle_so_that_the_last_ones'_mean_is_given": "200 to 225 °C", "C left in broken ligands by its first dose": [0, 0, 0, 0, 0, 0, 0]}, "RPBE": {"outcomes": {"50 to 100 °C": "unlimited growth", "125 to 650 °C": "unlimited growth, with solid C favoured"}, "°C": [100, 150, 200, 250, 300, 350, 400], "Ru in a cycle": [770, 15000, 130000, 150000, 140000, 140000, 130000], "Ru from the precursor alone, with no sink for its carbon": [770, 15000, 130000, 150000, 140000, 140000, 130000], "Ru from the precursor alone, if its residues can form solids, and its carbon graphite, with no barrier": [770, 15000, 130000, 150000, 140000, 140000, 130000], "still_changing_in_the_last_cycle": "600 to 650 °C", "C left in broken ligands by its first dose": [0, 0, 0, 0, 0, 0, 0]}, "rev-vdW-DF2, if every adsorbate crowds every other": {"50 °C": "no growth of Ru", "75 °C": "unlimited growth", "100 to 650 °C": "unlimited growth, with solid C favoured"}}, "one_simulated_cycle": {"about": "Cycle 42 of rev-vdW-DF2's simulation at 75 °C, on each nm². Only the largest amounts are given.", "doses": [{"dose": "Ru(CO)5", "gases_given_off_less_taken_up": {"CO(g)": 4.7, "Ru(CO)5(g)": -1.1}, "left_after_its_purge": {"CO*": 3.0, "Ru(CO)5*": 2.1, "Ru(CO)4*": 0.13}}, {"dose": "(CH3)3CNH2", "gases_given_off_less_taken_up": {"CO(g)": 0.62, "Ru(CO)5(g)": 0.038}, "left_after_its_purge": {"CO*": 5.0, "Ru(CO)5*": 1.5, "Ru(CO)4*": 0.14}}]}, "simulated_window_up_to_400_°C": {"rev-vdW-DF2": "none", "r²SCAN+rVV10": "none", "optB88-vdW": "none", "RPBE": "none", "agreement": "No functional has one.", "rev-vdW-DF2, if every adsorbate crowds every other": "none"}}